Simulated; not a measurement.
{"formula": "Mg2Ni3O8", "space_group": "P6_3mc", "property": "orbital make-up of the electronic states", "method": {"name": "r²SCAN+U (U = 2.4 eV on Ni), with Löwdin's projections of the states", "program": "our DFT code", "known_error": "In our tests on eleven compounds of Cr to Ni, VASP's U, which acts on other orbitals than our DFT code's, gave the d states 1 to 9 points more of the valence edge, in one made the lowest empty state another band's, and moved the d states' centre up by up to 0.4 eV and the anion's p down by up to 0.6 in the five where those were compared, while another choice of orbitals often changes a share by 10 to 60% of itself."}, "notes": ["Our DFT code projects the states on free atoms' orbitals, made orthogonal by Löwdin's method, and our own script averages over energy, so counts and shares are approximate.", "A shell's centre is the mean energy of the middle 80% of its filled states, over all its element's atoms, and its marks are the means around their 10% and 90% points. Its count includes its share of the bonds, so a formally empty shell has one too.", "What a shell has below the lowest energy that is counted, as in the 2s bands of N, O and F, is left out, so its count can be short.", "Energies are from the valence-band top, and states are counted down to −12 eV. A shell may have gaps between its marks, so its centre is a mean and needn't be a level. Weight in a distant band can pull a mark far out, and the centre too.", "The U lowers the filled states of the shell that it acts on and raises the empty ones, so these figures depend on its size.", "The shares of the highest filled and the lowest empty state are means over any states that are degenerate with them. Those within 0.3 eV can differ, since a flatter band nearby can outweigh that state.", "The rest of the states lies in shells that aren't named, such as most elements' outer s, or in no orbital, as between the atoms. Most metals' empty p shells aren't projected on, so their neighbours' counts and shares take in part of that weight.", "The remaining notes are on the crystal's structure and ground state.", "In a compound of low-spin Fe, Co or Ni without moments, the gap in r²SCAN+U can be too wide as well as too narrow."], "caution": "The crystal's structure or ground state is in some doubt; see the notes after the results.", "structure": {"cell": {"a": 5.655, "c": 9.126}, "sites": [["Mg", "2b", "1/3", "2/3", 0], ["Mg", "2b", "1/3", "2/3", 0.3952], ["Ni", "6c", 0.1648, 0.8352, 0.6749], ["O", "2a", 0, 0, 0.0726], ["O", "2b", "1/3", "2/3", 0.78], ["O", "6c", 0.156, 0.844, 0.2798], ["O", "6c", 0.4814, 0.5186, 0.5591]], "relaxed_in": "r²SCAN+U (U = 2.4 eV on Ni)", "starting_structure": "a calculated one from the Alexandria database"}, "values": {"filled_shells": {"Ni 3d": {"electrons_per_atom": 7.9, "centre_eV": -4.23, "lower_mark_eV": -6.3, "upper_mark_eV": -2.0}, "O 2p": {"electrons_per_atom": 5.0, "centre_eV": -3.25, "lower_mark_eV": -6.1, "upper_mark_eV": -0.6}}, "shares_within_0.3_eV_of_the_valence_band_top_percent": {"O 2p": 92, "Ni 3d": 7, "the rest": 1}, "shares_within_0.3_eV_of_the_conduction_band_bottom_percent": {"Ni 3d": 52, "O 2p": 42, "the rest": 6}, "shares_of_the_highest_filled_state_percent": {"O 2p": 92, "Ni 3d": 8, "the rest": 1}, "shares_of_the_lowest_empty_state_percent": {"Ni 3d": 55, "O 2p": 35, "the rest": 10}}, "ground_state": {"method": "r²SCAN+U", "program": "our DFT code", "energy_above_hull_meV_per_atom": 115, "magnetic_order": "none"}, "notes_on_the_results": {"notes": ["The remaining notes are on the crystal's structure and ground state.", "Another structure of this formula, one from the Materials Project in space group C2/m, lies 41 meV per atom below the crystal."]}, "run_times": {"this_property": ["Our DFT code, r²SCAN+U single point with density of states (26 atoms, 144 k-points, 864-point k-mesh for the density of states): 2.2 min on 16 vCPUs (Intel Xeon)."]}}